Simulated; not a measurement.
{"formula": "Ba3La2Cr2Ti3O15", "space_group": "Cmmm", "property": "dielectric response", "method": {"name": "r²SCAN+U (U = 1 eV on Cr and 1.4 eV on Ti) finite displacements for the vibrations and the Born charges, by forces and Berry phases, and HSE06 perturbation theory for the electronic permittivity, at 0 K, in its magnetic order", "program": "dft", "known_error": "In our tests of this method on magnetic insulators in which HSE06 gave a value, most of them with a U, the electronic permittivity was typically 5% from the measured one (12 crystals, whose mean errors reached 10%), and the static one typically 7% (15, many measured at room temperature, whose mean errors reached 21%)."}, "notes": ["Perturbation theory here doesn't take r²SCAN with spin, so the electronic permittivity is HSE06's, on the same structure.", "The indices and the reflectance, at normal incidence, hold well below the gap and above the vibrations, and the polarisability is by Clausius and Mossotti's relation. A single permittivity is a mean over directions, and the single index and the reflectance follow from the mean electronic permittivity. The principal indices are listed lowest first, and the birefringence is their spread.", "Tensors have x along a and y in the plane of a and b, and a Born tensor is that of the atom at its site's listed position, with a row for each direction of the field. An element's sites are numbered in the structure's order.", "The listed frequencies are harmonic, at Γ and transverse, with each degenerate set given once, and a negative one is imaginary. Stability away from Γ wasn't calculated.", "The remaining notes are on the crystal's structure and ground state.", "In our tests on oxides, the gap in r²SCAN with a U missed measured ones by 0.5 eV on average, and was about as often too wide as too narrow.", "r²SCAN+U can choose the wrong magnetic order, or give one to a crystal that really has none."], "values": {"static_permittivity": null, "electronic_permittivity": 5.26, "ionic_permittivity": null, "refractive_index": 2.29, "principal_refractive_indices": [2.286, 2.288, 2.307], "birefringence": 0.021, "reflectance_below_the_gap": 0.154, "electronic_polarisability_Å3_per_formula_unit": 43.2, "static_permittivity_tensor": null, "electronic_permittivity_tensor": [[5.23, 0, 0], [0, 5.32, 0], [0, 0, 5.23]], "born_charges_e": [{"site": "Ba1", "mean": 2.79, "tensor": [[2.8, 0, 0], [0, 2.76, 0], [0, 0, 2.8]]}, {"site": "Ba2", "mean": 2.82, "tensor": [[2.91, 0, 0], [0, 2.76, 0], [0, 0, 2.78]]}, {"site": "La", "mean": 4.37, "tensor": [[4.1, 0, 0], [0, 4.59, 0], [0, 0, 4.41]]}, {"site": "Cr", "mean": 3.59, "tensor": [[3.85, 0, 0], [0, 3.33, 0], [0, 0, 3.58]]}, {"site": "Ti1", "mean": 6.99, "tensor": [[6.8, 0, 0], [0, 7.09, 0], [0, 0, 7.06]]}, {"site": "Ti2", "mean": 6.64, "tensor": [[6.36, 0, 0], [0, 6.92, 0], [0, 0, 6.65]]}, {"site": "O1", "mean": -3.26, "tensor": [[-2.1, 0, 0], [0, -2.09, 0], [0, 0, -5.61]]}, {"site": "O2", "mean": -2.73, "tensor": [[-3.11, 0.81, 0], [0.85, -2.87, 0], [0, 0, -2.2]]}, {"site": "O3", "mean": -3.16, "tensor": [[-2.01, 0, 0], [0, -2.18, 0], [0, 0, -5.28]]}, {"site": "O4", "mean": -2.66, "tensor": [[-2.13, 0, 0], [0, -2.18, 0], [0, 0, -3.67]]}, {"site": "O5", "mean": -2.83, "tensor": [[-3.15, -1.23, 0], [-1.04, -3.25, 0], [0, 0, -2.09]]}, {"site": "O6", "mean": -3.23, "tensor": [[-3.71, 1.69, 0], [1.72, -3.87, 0], [0, 0, -2.1]]}], "infrared_active_frequencies_cm-1": [-66, -50, 46, 63, 86, 99, 108, 113, 114, 131, 141, 150, 156, 188, 204, 209, 250, 266, 266, 284, 287, 289, 294, 339, 339, 361, 414, 437, 439, 472, 477, 493, 493, 511, 552, 555, 621, 715, 756], "permittivity_that_each_adds": null, "other_optical_frequencies_cm-1": [58, 74, 85, 88, 118, 140, 146, 178, 180, 216, 218, 241, 263, 281, 282, 283, 289, 291, 319, 323, 336, 347, 353, 405, 412, 458, 479, 483, 497, 543, 553, 705, 738], "highest_polar_longitudinal_frequency_cm-1": 756}, "structure": {"cell": {"a": 5.611, "b": 27.81, "c": 3.951}, "sites": [["Ba", "2a", 0, 0, 0], ["Ba", "4i", 0, 0.3977, 0], ["La", "4i", 0, 0.2029, 0], ["Cr", "4j", 0, 0.2988, 0.5], ["Ti", "2c", 0.5, 0, 0.5], ["Ti", "4j", 0, 0.1025, 0.5], ["O", "2b", 0.5, 0, 0], ["O", "4f", 0.25, 0.25, 0.5], ["O", "4i", 0, 0.1042, 0], ["O", "4i", 0, 0.295, 0], ["O", "8q", 0.2366, 0.1533, 0.5], ["O", "8q", 0.2494, 0.4489, 0.5]], "relaxed_in": "r²SCAN+U (U = 1 eV on Cr and 1.4 eV on Ti)", "starting_structure": "a calculated one from the Materials Project"}, "ground_state": {"method": "r²SCAN+U", "program": "dft", "energy_above_hull_meV_per_atom": 13, "magnetic_order": "antiferromagnetic"}, "notes_on_the_results": {"notes": ["The static permittivity is too unsure to count as a result. A vibration at Γ is imaginary, at 66i cm⁻¹, so in r²SCAN+U the crystal would distort, unless zero-point motion or heat holds it. The ions' response holds only at a minimum. Moving the atoms along the vibration at 66i cm⁻¹ would lower the space group to Cmm2. From the electrons and the real vibrations alone, the static permittivity would be 107 along a, 111 along b and 96.3 along c, with a mean of 105. That leaves out a polar vibration that came out imaginary or at zero, so a real crystal's value may be far higher for a field along that vibration's dipole.", "The lowest optical vibration's kinetic energy is 72% Ti and 25% O, and the highest one's 96% O.", "By site, the lowest vibration's kinetic energy is 72% Ti1 and 14% O1.", "The structure's symmetry forbids piezoelectricity.", "For comparison, the crystal was relaxed again and calculated wholly in PBEsol, with a U of 2.8 eV on Cr. Its volume there is 2.0% smaller. Its gap on the k-mesh is then 1.51 eV. That gives a mean electronic permittivity of 6.63 and no firm static one, with the lowest vibration at 70i cm⁻¹. That relaxation, and any run in PBEsol with phonons or Berry phases, count in this record's times, but not in its values."]}, "run_times": {"this_property": ["r²SCAN+U finite-difference Γ-point phonons with their ground state (50 atoms, 25 k-points, spin-polarised): 13 min on 16 vCPUs (AMD EPYC).", "r²SCAN+U single point with Berry-phase polarisation, 35 runs (50 atoms, 5×5×5 k-mesh, spin-polarised): 61 s to 9.1 min each on 16 vCPUs, summing to 2.0 h.", "HSE06 single point (50 atoms, 15 k-points, spin-polarised): 1.7 min on 16 vCPUs (AMD EPYC).", "HSE06 DFPT permittivity and Born charges with their ground state (50 atoms, 15 k-points, spin-polarised): 1.9 h on 32 vCPUs (AMD EPYC).", "PBEsol+U single point (50 atoms, 15 k-points, spin-polarised): 26 s on 4 vCPUs (AMD EPYC).", "PBEsol+U single point (50 atoms, 60 k-points, spin-polarised): 25 s on 16 vCPUs (AMD EPYC).", "PBEsol+U relaxation (50 atoms, 15 k-points, spin-polarised, 7 steps): 27 s on 16 vCPUs (AMD EPYC).", "PBEsol+U single point with band energies, 2 runs (50 atoms, 60 k-points, spin-polarised): 45 s (bands at 38 k-points) and 52 s (bands at 24 k-points) on 16 vCPUs (AMD EPYC).", "PBEsol+U DFPT Γ-point phonons, permittivity and Born charges with their ground state (50 atoms, 25 k-points, further k-points of its own for the field's response, spin-polarised): 12 min on 16 vCPUs (Intel Xeon).", "Together these used 101 vCPU-hours."]}}